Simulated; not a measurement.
{"formula": "NaHoP2O7", "space_group": "P2_1/c", "property": "Bader charges", "method": {"name": "r²SCAN, with Bader's analysis of the density", "program": "our DFT code", "known_error": "In our tests on ten compounds of lanthanides with 4f in the core, our DFT code's charge on the lanthanide was 0.03 to 0.08 e higher than VASP's, and no other element's differed by more."}, "notes": ["Sites are numbered by element in the order of the structure's list, and are given only where an element's atoms differ by 0.05 e or more.", "A Bader charge is not an oxidation state: in a salt it's usually smaller, and in an alloy it also counts how the atoms share the space.", "Our own script averages the atoms' charges, and gives any maximum of the density on a bond between two like atoms of a non-metal or metalloid to those atoms.", "The remaining notes are on the crystal's structure and ground state.", "Ho is calculated as trivalent, with its 4f electrons held in the core, so their moment and levels are left out. Its PAW file is pslibrary's, regenerated with an added f projector that was set by agreement with VASP.", "The gap in r²SCAN is usually too narrow, but the 4f levels that are left out, above all Pr's and Tb's, can really lie inside a wide gap, and make the real one narrower still."], "structure": {"cell": {"a": 8.632, "b": 5.366, "c": 13.977, "beta": 110.16}, "sites": [["Na", "4e", 0.0546, 0.2215, 0.3345], ["Ho", "4e", 0.2475, 0.2342, 0.6472], ["P", "4e", 0.189, 0.7153, 0.4775], ["P", "4e", 0.3132, 0.7444, 0.3122], ["O", "4e", 0.0295, 0.6981, 0.8968], ["O", "4e", 0.1878, 0.0642, 0.9972], ["O", "4e", 0.215, 0.5067, 0.273], ["O", "4e", 0.2162, 0.5299, 0.7553], ["O", "4e", 0.2367, 0.6348, 0.0747], ["O", "4e", 0.3315, 0.7285, 0.9301], ["O", "4e", 0.487, 0.7324, 0.3116]], "relaxed_in": "r²SCAN", "starting_structure": "a calculated one from the Materials Project"}, "values": {"mean_charges_e": {"Na": 0.9, "Ho": 2.34, "P": 3.89, "O": -1.57}, "charges_of_unlike_sites_e": {"O1": -1.58, "O2": -1.57, "O3": -1.57, "O4": -1.58, "O5": -1.56, "O6": -1.61, "O7": -1.55}, "mean_basin_volumes_Å3": {"Na": 8.9, "Ho": 13.4, "P": 2.8, "O": 16.8}}, "ground_state": {"method": "r²SCAN", "program": "our DFT code", "energy_above_hull_meV_per_atom": 19, "magnetic_order_without_4f_moments": "none"}, "notes_on_the_results": {"notes": ["The basins leave out 4% of the cell, where the density is under 0.001 electrons per bohr³."]}, "run_times": {"this_property": ["Our DFT code, r²SCAN single point with Bader charges (44 atoms, 60 k-points): 48 s on 16 vCPUs (AMD EPYC)."]}}